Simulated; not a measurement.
{"formula": "TaFeRuGa", "space_group": "F-43m", "property": "orbital make-up of the electronic states", "method": {"name": "r²SCAN, with Löwdin's projections of the states", "program": "our DFT code", "known_error": "In our tests on 61 crystals, our DFT code and VASP agreed within 0.05 eV on a centre and 1 point on a share nine times in ten, but another choice of orbitals often changes a share by 10 to 60% of itself, and typically moves a centre by 0.1 eV, or by 0.3 for an early metal's d and 0.7 for a metal's p."}, "notes": ["Our DFT code projects the states on free atoms' orbitals, made orthogonal by Löwdin's method, and our own script averages over energy, so counts and shares are approximate.", "A shell's centre is the mean energy of the middle 80% of its filled states, over all its element's atoms, and its marks are the means around their 10% and 90% points. Its count includes its share of the bonds, so a formally empty shell has one too.", "Energies are from the valence-band top, and states are counted down to −12 eV, or −17 for Ta 5d, Ga 4s and Ga 4p. A shell may have gaps between its marks, so its centre is a mean and needn't be a level. Weight in a distant band can pull a mark far out, and the centre too.", "The shares of the highest filled and the lowest empty state are means over any states that are degenerate with them. Those within 0.3 eV can differ, since a flatter band nearby can outweigh that state.", "The rest of the states lies in shells that aren't named, such as most elements' outer s, or in no orbital, as between the atoms. Most metals' empty p shells aren't projected on, so their neighbours' counts and shares take in part of that weight.", "These states are calculated without spin–orbit coupling, which would split Ta 5d.", "The remaining notes are on the crystal's structure and ground state.", "r²SCAN puts the magnetic metals Cr, Fe and Co too low in energy beside many of their compounds, so one that has been made can seem unstable, most of all where that element is among its competing phases.", "In an intermetallic compound, boride, carbide or silicide of a transition metal, the gap in r²SCAN can be too wide as well as too narrow."], "structure": {"cell": {"a": 6.025}, "sites": [["Ta", "4a", 0, 0, 0], ["Fe", "4c", 0.25, 0.25, 0.25], ["Ru", "4d", 0.75, 0.75, 0.75], ["Ga", "4b", 0.5, 0.5, 0.5]], "relaxed_in": "r²SCAN", "starting_structure": "a calculated one from the Open Quantum Materials Database"}, "values": {"filled_shells": {"Ta 5d": {"electrons_per_atom": 3.8, "centre_eV": -3.53, "lower_mark_eV": -6.3, "upper_mark_eV": -1.9}, "Fe 3d": {"electrons_per_atom": 7.0, "centre_eV": -1.93, "lower_mark_eV": -3.9, "upper_mark_eV": -1.0}, "Ru 4d": {"electrons_per_atom": 7.4, "centre_eV": -3.31, "lower_mark_eV": -5.4, "upper_mark_eV": -1.4}, "Ga 4s": {"electrons_per_atom": 1.1, "centre_eV": -8.07, "lower_mark_eV": -9.5, "upper_mark_eV": -3.1}, "Ga 4p": {"electrons_per_atom": 2.4, "centre_eV": -4.18, "lower_mark_eV": -6.4, "upper_mark_eV": -1.7}}, "shares_within_0.3_eV_of_the_valence_band_top_percent": {"Fe 3d": 47, "Ru 4d": 23, "Ta 5d": 23, "Ga 4p": 2, "the rest": 5}, "shares_within_0.3_eV_of_the_conduction_band_bottom_percent": {"Fe 3d": 60, "Ru 4d": 27, "Ta 5d": 9, "Ga 4p": 4, "the rest": 1}, "shares_of_the_highest_filled_state_percent": {"Fe 3d": 40, "Ta 5d": 32, "Ru 4d": 22, "the rest": 7}, "shares_of_the_lowest_empty_state_percent": {"Fe 3d": 67, "Ru 4d": 33}}, "ground_state": {"method": "r²SCAN", "program": "our DFT code", "energy_above_hull_meV_per_atom": 66, "magnetic_order": "none"}, "run_times": {"this_property": ["Our DFT code, r²SCAN single point with density of states (4 atoms, 9×9×9 k-mesh, 16×16×16 k-mesh for the density of states): 12 s on 4 vCPUs (AMD EPYC)."]}}